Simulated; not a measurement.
{"formula": "RhVO4", "space_group": "Cmcm", "property": "band gap", "method": {"name": "HSE06, without phonons or spin–orbit coupling, but for the values that name the coupling", "program": "dft"}, "notes": ["Coordinates of k are in the reciprocal axes of the conventional cell."], "values": {"band_gap_eV": 2.13, "gap_type": "indirect", "valence_top_at": "zone-boundary point k = (0.5, 0.5, 0)", "conduction_bottom_at": "Γ", "least_direct_gap_eV": 2.36, "least_direct_gap_at": "zone-boundary point k = (0.5, 0.5, 0)", "band_gap_with_spin_orbit_eV": 2.13}, "structure": {"cell": {"a": 5.555, "b": 8.363, "c": 6.203}, "sites": [["Rh", "4a", 0, 0, 0], ["V", "4c", 0, 0.3536, 0.25], ["O", "8f", 0, 0.2356, 0.0357], ["O", "8g", 0.2344, 0.9778, 0.25]], "relaxed_in": "r²SCAN", "starting_structure": "a calculated one from the Open Quantum Materials Database"}, "ground_state": {"method": "r²SCAN", "program": "dft", "energy_above_hull_meV_per_atom": 0, "band_gap_eV": 0.77, "magnetic_order": "none"}, "notes_on_the_results": {"notes": ["Spin–orbit coupling doesn't change the gap in r²SCAN on this structure, and so is taken not to change HSE06's."], "on_the_method": {"known_error": "In our tests on 13 compounds of Ru, Rh or Os without moments, to which it gave under 2.3 eV, HSE06's gap was always wider than the measured one, by 0.35 eV on average."}}, "run_times": {"this_property": ["HSE06 single point with band energies (12 atoms, 180 k-points, bands at 2 k-points): 26 s on 16 vCPUs (AMD EPYC).", "r²SCAN+SOC single point with band energies (12 atoms, 128 k-points, with a search for the band edges over many further k-points): 13 s on 16 vCPUs (AMD EPYC).", "Together these used 10 vCPU-minutes.", "Of these, the runs added for a study of the band edges with spin–orbit coupling (methods run: r²SCAN+SOC) used 3.5 vCPU-minutes.", "A calculation may also rest on runs that weren't added for it."]}}